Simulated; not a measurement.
{"formula": "Cr5Ir", "space_group": "Cmmm", "property": "relaxed structure and formation energy", "method": {"name": "r²SCAN", "program": "dft", "known_error": "On magnetic metals in our tests, it missed measured formation enthalpies by 0.08 eV per atom and volumes by 2% on average. Its competing phases and elements may have used any of our builds. Put on one zero, their energies agreed within 0.13 meV per atom in nine of ten, but about one magnetic run in fifty ended in another state."}, "notes": ["A learned potential took the relaxation's first steps, and DFT finished it. No distortion of lower symmetry was looked for, except any that an order of spins or orbitals brings, so the crystal may be unstable against one.", "The values with spin–orbit coupling rest on a further run, with no atom moved and the spins started along c. All the others leave it out.", "The hull is built from a list of measured and predicted phases of these elements, in the same method. Most of those were relaxed by a learned potential and then loosely by DFT, which in a few left the potential's cell as it was.", "In our tests the cohesive energies of 22 transition metals missed by 0.4 eV per atom on average, and a compound carries its elements' errors in proportion.", "The states at the Fermi level are averaged over about 0.1 eV.", "A label such as Cr1 counts that element's sites, in the structure's order.", "The formation energy is relative to antiferromagnetic bcc Cr and fcc Ir.", "Our list of phases has no other structure of this formula, so none was compared.", "r²SCAN puts the magnetic metals Cr, Fe and Co too low in energy beside many of their compounds, so one that has been made can seem unstable, most of all where that element is among its competing phases. In our tests, the formation energies of CoSb, Co₂P, Zr₂Co, HfCo₂, FeGe, FeSi and Cr₃Si lay about 0.1 to 0.2 eV per atom above measured ones, but those of Pt's alloys with Cr or Fe (CrPt₃, FePt, FePt₃ and Fe₃Pt) lay about as far below.", "r²SCAN can give a metal moments that are too large, or that the real one lacks, and can choose the wrong order.", "r²SCAN's large moments on Cr made several metals' volumes over 5% too large in our tests."], "values": {"formation_energy_eV_per_atom": -0.023, "energy_above_hull_meV_per_atom": 60, "cohesive_energy_eV_per_atom": 4.12, "band_gap_eV": 0.0, "states_at_fermi_level_per_eV_per_atom": 0.62, "unenhanced_sommerfeld_coefficient_mJ_per_K2_per_mol_of_atoms": 1.46, "density_g_per_cm3": 9.36, "volume_Å3_per_atom": 13.37, "magnetic_order": "ferrimagnetic", "kind_of_order_is_decided_in_this_method": true, "net_moment_μB_per_formula_unit": 3.06, "formation_energy_with_spin_orbit_eV_per_atom": -0.022, "band_gap_with_spin_orbit_eV": 0.0, "states_at_fermi_level_with_spin_orbit_per_eV_per_atom": 0.65, "dimensions_of_bonding": 3, "is_polar": false, "nearest_neighbours_Å": {"Cr–Cr": 2.56, "Cr–Ir": 2.6}, "neighbours": {"Cr1": "10 Cr (4 at 2.56, 2 at 2.98 and 4 at 3.03 Å) and 4 Ir at 2.60 Å", "Cr2": "12 Cr (6 at 2.56 to 2.60 and 6 at 2.92 to 3.03 Å) and 2 Ir at 2.63 Å", "Cr3": "12 Cr (8 at 2.56 to 2.60 and 4 at 2.98 to 3.04 Å) and 2 Ir at 2.97 Å", "Ir": "12 Cr (4 at 2.60, 4 at 2.63 and 4 at 2.97 Å) and 2 Ir at 2.98 Å"}, "lowest_mixture_of_other_formulas": [{"formula": "Cr", "share_of_atoms": 0.667}, {"formula": "CrIr", "space_group": "Pmma", "share_of_atoms": 0.333, "formation_energy_eV_per_atom": -0.249, "structure_is_by_analogy": true}], "energy_above_that_mixture_meV_per_atom": 60}, "structure": {"cell": {"a": 4.249, "b": 12.669, "c": 2.98}, "sites": [["Cr", "2a", 0, 0, 0], ["Cr", "4i", 0, 0.329, 0], ["Cr", "4j", 0, 0.1642, 0.5], ["Ir", "2c", 0.5, 0, 0.5]], "relaxed_in": "r²SCAN", "before_relaxation": {"source": "a calculated one from the Alexandria database", "space_group": "Cmmm", "cell": {"a": 4.189, "b": 12.354, "c": 2.912}, "sites": [["Cr", "2a", 0, 0, 0], ["Cr", "4i", 0, 0.3244, 0], ["Cr", "4j", 0, 0.1646, 0.5], ["Ir", "2c", 0.5, 0, 0.5]]}}, "run_times": {"relaxation_and_ground_state": ["The learned potential PET-OMat, first guess at the structure, which DFT may not use (6 atoms): 11 s on 4 vCPUs (AMD EPYC).", "r²SCAN single point (6 atoms, 120 k-points, spin-polarised): 41 s on 4 vCPUs (Intel Xeon).", "r²SCAN relaxation, 3 runs (spin-polarised): from 18 s (6 atoms, 486 k-points, 8 steps) to 56 s (12 atoms, 243 k-points, 11 steps) on 16 vCPUs (Intel Xeon), summing to 1.9 min.", "r²SCAN single point, 20 runs: from 11 s (6 atoms, 384 k-points, light settings) to 38 s (6 atoms, 1,080 k-points, spin-polarised) on 4 vCPUs (Intel Xeon), summing to 8.8 min.", "r²SCAN single point, 13 runs (12 atoms, spin-polarised): from 12 s (192 k-points, light settings) to 43 s (576 k-points) on 16 vCPUs (Intel Xeon), summing to 4.1 min.", "r²SCAN single point with band energies (6 atoms, 1,080 k-points, bands at 432 k-points, spin-polarised): 20 s on 16 vCPUs (Intel Xeon).", "r²SCAN single point with density of states (6 atoms, 256 k-points, 2,048-point k-mesh for the density of states, spin-polarised): 12 s on 16 vCPUs (Intel Xeon).", "r²SCAN+SOC single point with density of states (6 atoms, 256 k-points, 2,048-point k-mesh for the density of states): 35 s on 16 vCPUs (Intel Xeon).", "Together these used 2.5 vCPU-hours."]}}